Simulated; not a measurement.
{"material": "amorphous SiO₂", "defect": "Ca in place of Si", "method": "These results are calculated by density functional theory, in the hybrid HSE06 unless a key names another functional. The film is modelled by 6 periodic cells, with no surface, which were chosen from 12 for a low energy, a wide gap and few dangling bonds. First the learned potential PET-MAD-S 1.6 quenched them from the melt at about 80 K/ps, with springs to keep hot anions from pairing. r²SCAN then aged each by keeping whichever of over 100 local disturbances lowered it, and r²SCAN+rVV10 relaxed it to zero stress. Plain r²SCAN then relaxed its atoms once more. Each site is a random Si atom of a cell. The film only relaxes about the defect, and isn't melted or annealed with it, so an impurity that was there during growth may be bonded otherwise. Our plane-wave PAW DFT code relaxed each charge at fixed volume and spin, first in r²SCAN (500 eV) from distorted starts and from the neighbouring charges' structures, and then in HSE06 (450 eV) from the best of those, at the k-point (¼, ¼, ¼), with Γ too for the band edges. Spin–orbit coupling and zero-point motion are left out. Charged cells have Kumagai and Oba's correction, and vertical levels that of Gake et al., both in our own code, with the film's dielectric constants from perturbation theory in r²SCAN, at Γ in one to three of its cells.", "known_error": "In our tests, mostly on vacancies, H and main-group guests in oxides and nitrides, a site's thermodynamic level in HSE06 moved by 0.05 eV in VASP at the same structures (root mean square), by 0.2 in a cell four times as large, and by 0.2 with 60% more starts, which moved a mean of six sites by 0.1. Most hardly moved, and a few by 1 eV or more. Those starts moved HSE06's vertical levels by 0.4 eV, and formation energies in both HSE06 and r²SCAN by 0.2, apart from two sites in Si₃N₄. Where we compared them, HSE06's gaps of such cells lay from about 1.5 eV under measured ones (SiO₂ and AlN) to about 1 over (Nb₂O₅), so whether a level near an edge is in a real film's gap isn't settled.", "check_against_measurements": "In HSE06, eleven vertical levels in amorphous oxides were 0.9 eV from measured absorption, photoemission and detrapping energies (root mean square), which misses our bar of 0.6, though an absorption also has the attraction that these leave out. The error in a change was 1.2 eV, against 2.1 for predicting none. HSE06's thermodynamic levels in two silicate glasses failed against redox potentials in melts: under 80% of pairs were in order, and changes were worse than predicting none. A melt compensates each charge and these cells don't, and the errors follow the defect's charge, by about 1 eV for each unit.", "warnings": ["Some of these results are doubtful; see the notes after them."], "definitions": "A level is the Fermi level at which two relaxed charges are equal in energy, whatever barrier lies between them. A vertical level keeps the atoms of its first charge, and has no attraction between electron and hole. Each method's edges are its own highest filled and lowest empty levels of the same cell with nothing added. They can be tail states, and they and the film's own traps can lie on the miscoordinated atoms that a fast quench leaves. U is the level at which a charge gains an electron less that at which it loses one. It is given only at sites where every carrier is on or beside the defect, and the spin on the Ca changes in both steps with no bond between anions made or broken, so its mean needn't be the difference of the mean levels. A carrier counts as spread if under about half of it lies in a sphere of 15 atoms' volume. So small a cell can't hold a shallow, hydrogen-like state. A state with no unpaired electron is spin-restricted. Each method has its own state of each charge, which is the lowest that it found, except that one with a spread carrier has to be 0.7 eV lower to count, and one with a carrier trapped elsewhere 0.5 eV. Charges that weren't tried can be lower, as the film itself can trap further carriers. A bond is any contact within 0.45 Å of the covalent radii's sum that no third atom bridges at over 80°. Formation energies have the Fermi level at the method's own valence edge, and exchange atoms with fcc Ca and Si. They leave out what the glass itself gained, where undoing the defect shows a gain. If the Ca held all the change, its formal valence would be the charge plus 4.", "charges_tried": ["0", "−1", "−2"], "sites": 6, "levels": [{"charges": "0/−1", "above_valence_edge_in_hse06_ev": {"mean": 3.24, "standard_deviation": 0.59, "sites": 6}, "below_conduction_edge_in_hse06_ev": {"mean": 4.25, "standard_deviation": 0.57, "sites": 6}, "above_valence_edge_by_site_in_hse06_ev": [3.4, 4.01, 2.7, 3.2, 2.46, 3.7], "above_valence_edge_in_r2scan_ev": {"mean": 2.14, "standard_deviation": 0.55, "sites": 6}, "notes_on_hse06": ["At all 6 sites the spin changes on the atoms beside the Ca, and hardly on the Ca itself."]}, {"charges": "−1/−2", "above_valence_edge_in_hse06_ev": {"mean": 3.65, "standard_deviation": 0.31, "sites": 6}, "below_conduction_edge_in_hse06_ev": {"mean": 3.85, "standard_deviation": 0.32, "sites": 6}, "above_valence_edge_by_site_in_hse06_ev": [3.36, 3.99, 3.26, 3.83, 3.52, 3.94], "above_valence_edge_in_r2scan_ev": {"mean": 2.89, "standard_deviation": 0.3, "sites": 6}, "notes_on_hse06": ["At all 6 sites the spin changes on the atoms beside the Ca, and hardly on the Ca itself."]}, {"charges": "0/−2", "above_valence_edge_in_hse06_ev": {"mean": 3.45, "standard_deviation": 0.42, "sites": 6}, "below_conduction_edge_in_hse06_ev": {"mean": 4.05, "standard_deviation": 0.41, "sites": 6}, "above_valence_edge_by_site_in_hse06_ev": [3.38, 4.0, 2.98, 3.52, 2.99, 3.82], "above_valence_edge_in_r2scan_ev": {"mean": 2.51, "standard_deviation": 0.4, "sites": 6}}], "vertical_levels": [{"from_charge": "0", "to_charge": "−1", "above_valence_edge_in_hse06_ev": {"mean": 7.66, "standard_deviation": 0.11, "sites": 2}, "below_conduction_edge_in_hse06_ev": {"mean": -0.19, "standard_deviation": 0.13, "sites": 2}, "above_valence_edge_by_site_in_hse06_ev": [null, null, 7.58, null, 7.73, null], "notes_on_hse06": ["At 4 of the 6 sites there is no value, as a carrier lay away from the defect, the orbital nearest the gap wasn't the defect's, the changed state wasn't found on it, or a calculation failed. The mean leaves such sites out.", "At 2 of the 6 sites it lies within the conduction band."]}, {"from_charge": "−1", "to_charge": "0", "above_valence_edge_in_hse06_ev": {"mean": 1.24, "standard_deviation": 0.09, "sites": 4}, "below_conduction_edge_in_hse06_ev": {"mean": 6.25, "standard_deviation": 0.11, "sites": 4}, "above_valence_edge_by_site_in_hse06_ev": [null, 1.1, 1.28, 1.29, null, 1.27], "notes_on_hse06": ["At 2 of the 6 sites there is no value, as a carrier lay away from the defect, the orbital nearest the gap wasn't the defect's, the changed state wasn't found on it, or a calculation failed. The mean leaves such sites out."]}, {"from_charge": "−1", "to_charge": "−2", "above_valence_edge_in_hse06_ev": {"mean": 5.68, "standard_deviation": 0.58, "sites": 6}, "below_conduction_edge_in_hse06_ev": {"mean": 1.81, "standard_deviation": 0.57, "sites": 6}, "above_valence_edge_by_site_in_hse06_ev": [5.62, 6.4, 4.78, 5.73, 5.39, 6.19]}, {"from_charge": "−2", "to_charge": "−1", "above_valence_edge_in_hse06_ev": {"mean": 2.4, "standard_deviation": 0.17, "sites": 5}, "below_conduction_edge_in_hse06_ev": {"mean": 5.07, "standard_deviation": 0.16, "sites": 5}, "above_valence_edge_by_site_in_hse06_ev": [null, 2.41, 2.36, 2.51, 2.16, 2.59], "notes_on_hse06": ["At 1 of the 6 sites there is no value, as a carrier lay away from the defect, the orbital nearest the gap wasn't the defect's, the changed state wasn't found on it, or a calculation failed. The mean leaves such sites out."]}], "states_in_hse06": [{"charge": "0", "sites_by_where_its_carriers_lie": {"on or beside the defect": 6}, "sites_where_it_is_the_lowest_of_the_charges_tried_somewhere_in_the_gap": 6, "sites_by_unpaired_electrons": {"0": 6}, "sites_with_a_new_bond_between_anions": {"O–O": 6}, "bonds_of_the_added_Ca": {"O": {"mean_number": 5.2, "mean_length_angstrom": 2.36}}, "formation_energy_in_r2scan_ev": {"mean": 5.3, "standard_deviation": 0.61, "sites": 6}}, {"charge": "−1", "sites_by_where_its_carriers_lie": {"on or beside the defect": 6}, "sites_where_it_is_the_lowest_of_the_charges_tried_somewhere_in_the_gap": 4, "sites_by_unpaired_electrons": {"1": 6}, "sites_by_element_with_most_spin": {"O": 6}, "spin_on_the_added_Ca_where_the_state_has_unpaired_electrons": {"mean": -0.01, "standard_deviation": 0.0, "sites": 6}, "bonds_of_the_added_Ca": {"O": {"mean_number": 5.3, "mean_length_angstrom": 2.34}}, "formation_energy_in_r2scan_ev": {"mean": 7.43, "standard_deviation": 0.85, "sites": 6}}, {"charge": "−2", "sites_where_it_is_the_lowest_of_the_charges_tried_somewhere_in_the_gap": 6, "sites_by_unpaired_electrons": {"0": 6}, "bonds_of_the_added_Ca": {"O": {"mean_number": 4.7, "mean_length_angstrom": 2.26}}, "formation_energy_in_r2scan_ev": {"mean": 10.32, "standard_deviation": 1.06, "sites": 6}}], "film": {"cells": 6, "atoms_in_a_cell": {"O": 72, "Si": 36}, "atoms_of_all_its_cells_by_number_of_bonds_in_r2scan": {"O": {"2": 432}, "Si": {"4": 216}}, "density_in_r2scan_rvv10_g_per_cm3": 2.26, "static_dielectric_constant_in_r2scan": 3.8, "electronic_dielectric_constant_in_r2scan": 2.14, "gap_in_hse06_ev": 7.49, "gap_in_r2scan_ev": 6.37, "cells_found_to_trap_one_hole_stably_with_nothing_added_in_hse06": "2 of 6", "cells_found_to_trap_one_electron_stably_with_nothing_added_in_hse06": "1 of 6"}, "notes_on_the_results": {"warnings": ["HSE06 often shares a hole between two O in silica, as at five of our six sites of Al there, where spin resonance finds it on one."]}, "run_times": ["a batch of r²SCAN relaxations in our DFT code, 86 runs (108 atoms): 15 to 820 s each on 16 vCPUs (AMD EPYC, Intel Xeon).", "a batch of r²SCAN single points in our DFT code, 6 runs (108 atoms): 9 to 12 s each on 16 vCPUs (AMD EPYC).", "a batch of HSE06 relaxations in our DFT code, 46 runs (108 atoms): 73 to 1,553 s each on 16 vCPUs (AMD EPYC).", "a batch of HSE06 single points in our DFT code, 12 runs (108 atoms): 28 to 790 s each on 16 vCPUs (AMD EPYC)."]}